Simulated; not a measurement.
{"property": "hyperfine couplings of a paramagnetic defect, as ESR and ENDOR would see them", "host": "diamond", "formula": "C", "defect": "Sb on a site of C", "symbol": "Sb_C", "charge": 0, "spin_S": "1/2", "method": "Every coupling is calculated by DFT, and not measured, in the plane-wave PAW program VASP 6.6.1 (a patched build), with the tensors as in Szász, Hornos, Marsman and Gali (Phys. Rev. B 88, 075202). Each is under its method's name: the screened hybrid HSE06; DD-PBE0, an unscreened hybrid with a share of 1/ε∞ = 0.173 of exact exchange (with ε∞ from r²SCAN in our DFT code); the meta-GGA r²SCAN; or the GGA PBEsol. With less exact exchange a trapped carrier tends to spread further. The cell has 216 sites, on r²SCAN's lattice from our DFT code, with the Γ point alone, a cutoff of 400 eV and the PAW files C and Sb_d_GW. The starting structure and the spin came from an earlier search over sites, shapes and spins, in r²SCAN and HSE06 in our DFT code. HSE06 relaxed it at that spin, aiming at forces under 0.05 eV/Å. Each method was then made self-consistent at that one structure and spin, from HSE06's orbitals. The contact term includes VASP's perturbative term for the core's polarisation at C, which VASP finds with a GGA's potential in every method. It leaves out the frozen core's polarisation at Sb. The calculation is scalar-relativistic, with no spin–orbit coupling, and so has no g shift and no orbital term. It has no vibrations either. Nuclear spins, moments and abundances are from EasySpin's table, after Stone (IAEA INDC(NDS)-0658 and 0650).", "lab_check": "For nuclei other than transition-metal guests' own, the method passed its check against 73 measured couplings of 45 centres: HSE06's median error in a coupling's size was 7%, with 65 within 30%. DD-PBE0's was 7%, r²SCAN's 10% and PBEsol's 19%. HSE06's median error in 16 measured quadrupole couplings' sizes was 8%, and 58 of 71 centres had the point group of their source's model. Signs weren't checked, and many of the measured values were read from abstracts or from others' tables. Another 8 measured centres have no finished calculation.", "known_error": "In tests in HSE06 on a few centres, the largest coupling of the atom with the most spin changed by up to 7% in a cell twice as large (5 centres, in SiC, AlN, Si₃N₄ and HfO₂), by up to 3% with a higher cutoff and finer grids (9 centres), and by under 1% when relaxed further (10). In the first two of those tests, weaker couplings changed by up to 11% and 6%. All of those were at the Γ point. For five more centres in smaller cells of InGaZnO₄, In₂O₃ and ZnO, three of them at a mean-value point, the higher cutoff and finer grids changed none by over 4%. In narrower gaps the spin reaches further, and the errors are larger: for Se⁺ in Si, in PBEsol, 512 sites on a mesh changed the nearest Si's coupling by about 20%, and a weaker one by over a factor of two. Each PAW file was tested on a few small radicals or free ions, against all-electron X2C in PySCF in the same functional, with the coupling's operator by our own code. Each isotope below has VASP's error in a for the worst test with s-like spin, and for the worst with pure p or d spin, whose a comes from polarisation alone, where there was such a test. Those errors are percentages of the all-electron HSE06 value, and a positive one lies on the side away from zero. With p or d spin, much of r²SCAN's and PBEsol's difference from HSE06 in a is this error in the core's treatment, so b and the atoms' spins compare the functionals more fairly. The field gradients weren't tested in that way. Quadrupole couplings of B, Zn, Ga, Ge and In may be somewhat off. Searching 47 defects again, with three times the random moves, found a state that was over 0.1 eV lower at 5 of their 154 stable charges (3%), all in oxides.", "definitions": "Couplings are for H = S·A·I, with the state's whole spin S, and include the sign of the isotope's magnetic moment. The isotropic part a is the contact term. The axial part b is half of the dipolar principal value of largest size, so an axial tensor has a + 2b along its axis and a − b across it. At g = 2, 28.0 MHz splits a line by 1 mT. Vzz is the electric field gradient's principal value of largest size, and η is |Vxx − Vyy|/|Vzz|. In the methods other than HSE06, b and Vzz are from the principal values whose axes lie nearest to HSE06's. An atom's spin is the net spin, in electrons, of all the space that is nearer to it than to any other atom, so a vacancy's is shared among its neighbours. The parts by angular momentum are those within its PAW sphere, which misses much of a diffuse orbital and can take in some of a neighbour's. Places are in Å from the defect's middle. They and the axes are in the Cartesian frame of the primitive cell below. A small v is a vacancy.", "notes": ["In HSE06 34% of the net spin lies on the half of the cell's atoms that are furthest from the defect and from its main spins, so the cell is too small for this state, and its couplings would be quite different in a real crystal."], "structure_in_HSE06": {"in_words": "One Sb lies on a 4-fold site of C, with 7 C at 1.87 to 2.58 Å.", "atoms_as_element_x_y_z_spin": ["Sb 0.00 0.00 0.00 0.06", "C 1.12 1.06 1.06 0.01", "C -1.06 1.06 -1.12 0.01", "C -1.06 -1.12 1.06 0.01", "C 1.09 -1.09 -1.09 0.02"]}, "spin_on_all_atoms_by_element": {"HSE06": {"C": 0.94, "Sb": 0.06}, "DD-PBE0": {"C": 0.95, "Sb": 0.05}, "r²SCAN": {"C": 0.96, "Sb": 0.04}, "PBEsol": {"C": 0.95, "Sb": 0.04}}, "isotopes": {"¹²¹Sb": {"I": "5/2", "γ/2π_MHz/T": 10.255, "Q_barn": -0.543, "natural_abundance_percent": 57.21, "tests_on_radicals": {"with s-like spin": {"all_electron_a_in_HSE06_MHz": 2781, "VASP's_error_percent": {"HSE06": 3, "r²SCAN": -2, "PBEsol": 7}}, "with pure p spin": {"all_electron_a_in_HSE06_MHz": -213, "VASP's_error_percent": {"HSE06": 0, "r²SCAN": 128, "PBEsol": -37}}, "VASP's_error_in_b_in_HSE06_percent": 0}}, "¹³C": {"I": "1/2", "γ/2π_MHz/T": 10.708, "natural_abundance_percent": 1.07, "tests_on_radicals": {"with s-like spin": {"all_electron_a_in_HSE06_MHz": 288, "VASP's_error_percent": {"HSE06": 1, "r²SCAN": 9, "PBEsol": 5}}, "with pure p spin": {"all_electron_a_in_HSE06_MHz": 83.2, "VASP's_error_percent": {"HSE06": 5, "r²SCAN": 40, "PBEsol": 19}}, "VASP's_error_in_b_in_HSE06_percent": 3}}}, "about_the_shells": "No symmetry was imposed on the runs. The approximate point group has those of the crystal's operations that keep the nearby atoms within 0.07 Å (0.2 Å in a flexible network, if its bonds match), and the main spins and their couplings within 15%, in HSE06 or on a mesh if one was run. Spins and tensors are averaged over it, since the supercell and its k-point often have less symmetry than the defect. Where they split like nuclei by more than that, the group found is too low. A shell is the nuclei of one element that lie about as far from the defect's middle and whose principal values match within about 5% of the largest, by symmetry or by chance. Its values are their mean, and its place, neighbours and axis are those of one of them. Only the defect's own atoms, those with the most spin and the most strongly coupled are given, and none that lies nearly as close to the defect's image in the next cell. The values are for one frozen structure, whose spin can be gathered on fewer atoms than ESR finds. A real centre that hops or tunnels between like distortions shows their average, and one on another of the host's sites may differ.", "approximate_point_group": "C3v", "shells": [{"nucleus": "¹²¹Sb", "count": 1, "role": "the defect's own and the one with the most spin in HSE06", "place_Å": "0.00 0.00 0.00", "neighbours": "7 C at 1.87 to 2.58 Å", "spin_on_each_atom": {"HSE06": 0.055, "DD-PBE0": 0.052, "r²SCAN": 0.043, "PBEsol": 0.044}, "spin_in_its_sphere_in_HSE06": {"s": 0.002, "p": 0.033, "d": 0.021, "f": 0.002}, "isotropic_a_MHz": {"HSE06": 74.3, "DD-PBE0": 62.7, "r²SCAN": 72.2, "PBEsol": 40.7}, "axial_b_MHz": {"HSE06": 55.9, "DD-PBE0": 53.4, "r²SCAN": 45.0, "PBEsol": 46.1}, "principal_values_in_HSE06_MHz": [186, 18.4, 18.4], "axis_of_b_in_HSE06": "-0.58 0.58 0.58", "quadrupole_coupling_eQVzz/h_MHz": {"HSE06": 45.9, "DD-PBE0": 43.0, "r²SCAN": 30.4, "PBEsol": 35.6}, "η_in_HSE06": 0.0}, {"nucleus": "¹³C", "count": 1, "place_Å": "1.09 -1.09 -1.09", "from_the_nearest_atom_with_the_most_spin_Å": 1.89, "neighbours": "3 C at 1.51 Å and 1 Sb at 1.89 Å", "spin_on_each_atom": {"HSE06": 0.015, "DD-PBE0": 0.015, "r²SCAN": 0.012, "PBEsol": 0.014}, "spin_in_its_sphere_in_HSE06": {"s": 0.006, "p": 0.005}, "isotropic_a_MHz": {"HSE06": 45.7, "DD-PBE0": 43.7, "r²SCAN": 36.9, "PBEsol": 40.3}, "core's_part_of_a_in_HSE06_MHz": 0.11, "axial_b_MHz": {"HSE06": 0.83, "DD-PBE0": 0.79, "r²SCAN": 0.64, "PBEsol": 0.72}, "principal_values_in_HSE06_MHz": [47.4, 44.9, 44.9], "axis_of_b_in_HSE06": "0.58 -0.58 -0.58"}, {"nucleus": "¹³C", "count": 3, "place_Å": "0.91 -0.91 2.67", "from_the_nearest_atom_with_the_most_spin_Å": 2.97, "neighbours": "4 C at 1.53 to 1.57 Å", "spin_on_each_atom": {"HSE06": 0.013, "DD-PBE0": 0.013, "r²SCAN": 0.012, "PBEsol": 0.012}, "spin_in_its_sphere_in_HSE06": {"s": 0.005, "p": 0.003}, "isotropic_a_MHz": {"HSE06": 40.3, "DD-PBE0": 39.1, "r²SCAN": 34.7, "PBEsol": 35.6}, "core's_part_of_a_in_HSE06_MHz": 0.41, "axial_b_MHz": {"HSE06": 0.9, "DD-PBE0": 0.88, "r²SCAN": 0.93, "PBEsol": 0.76}, "principal_values_in_HSE06_MHz": [42.1, 39.8, 39.1], "axis_of_b_in_HSE06": "0.42 -0.42 0.81"}, {"nucleus": "¹³C", "count": 3, "place_Å": "-1.77 1.77 -3.60", "from_the_nearest_atom_with_the_most_spin_Å": 4.39, "neighbours": "4 C at 1.53 to 1.55 Å", "spin_on_each_atom": {"HSE06": 0.009, "DD-PBE0": 0.009, "r²SCAN": 0.009, "PBEsol": 0.009}, "spin_in_its_sphere_in_HSE06": {"s": 0.005, "p": 0.001}, "isotropic_a_MHz": {"HSE06": 39.6, "DD-PBE0": 39.5, "r²SCAN": 39.7, "PBEsol": 39.4}, "core's_part_of_a_in_HSE06_MHz": 0.92, "axial_b_MHz": {"HSE06": 0.46, "DD-PBE0": 0.46, "r²SCAN": 0.54, "PBEsol": 0.4}, "principal_values_in_HSE06_MHz": [40.5, 39.2, 39.1], "axis_of_b_in_HSE06": "-0.50 0.50 0.70"}, {"nucleus": "¹³C", "count": 3, "place_Å": "-1.82 1.82 -0.04", "from_the_nearest_atom_with_the_most_spin_Å": 2.58, "neighbours": "4 C at 1.52 to 1.57 Å", "spin_on_each_atom": {"HSE06": 0.017, "DD-PBE0": 0.017, "r²SCAN": 0.014, "PBEsol": 0.015}, "spin_in_its_sphere_in_HSE06": {"s": 0.004}, "isotropic_a_MHz": {"HSE06": 37.4, "DD-PBE0": 36.3, "r²SCAN": 32.1, "PBEsol": 33.1}, "core's_part_of_a_in_HSE06_MHz": 1.25, "axial_b_MHz": {"HSE06": -0.19, "DD-PBE0": -0.16, "r²SCAN": -0.16, "PBEsol": -0.09}, "principal_values_in_HSE06_MHz": [37.7, 37.5, 37.0], "axis_of_b_in_HSE06": "0.46 -0.46 0.76"}, {"nucleus": "¹³C", "count": 3, "place_Å": "-0.88 -4.48 0.88", "from_the_nearest_atom_with_the_most_spin_Å": 4.65, "neighbours": "4 C at 1.54 Å", "spin_on_each_atom": {"HSE06": 0.006, "DD-PBE0": 0.006, "r²SCAN": 0.006, "PBEsol": 0.006}, "spin_in_its_sphere_in_HSE06": {"s": 0.004}, "isotropic_a_MHz": {"HSE06": 35.7, "DD-PBE0": 35.7, "r²SCAN": 36.1, "PBEsol": 35.7}, "core's_part_of_a_in_HSE06_MHz": 1.01, "axial_b_MHz": {"HSE06": 0.2, "DD-PBE0": 0.19, "r²SCAN": 0.23, "PBEsol": 0.18}, "principal_values_in_HSE06_MHz": [36.1, 35.6, 35.5], "axis_of_b_in_HSE06": "-0.59 0.55 0.59"}, {"nucleus": "¹³C", "count": 1, "place_Å": "-3.54 3.54 3.54", "from_the_nearest_atom_with_the_most_spin_Å": 6.13, "neighbours": "4 C at 1.54 to 1.55 Å", "spin_on_each_atom": {"HSE06": 0.006, "DD-PBE0": 0.006, "r²SCAN": 0.007, "PBEsol": 0.007}, "spin_in_its_sphere_in_HSE06": {"s": 0.004, "p": 0.001}, "isotropic_a_MHz": {"HSE06": 36.0, "DD-PBE0": 36.2, "r²SCAN": 37.9, "PBEsol": 37.1}, "core's_part_of_a_in_HSE06_MHz": 0.91, "axial_b_MHz": {"HSE06": 0.03, "DD-PBE0": 0.04, "r²SCAN": 0.02, "PBEsol": 0.04}, "principal_values_in_HSE06_MHz": [36.1, 36.0, 36.0]}, {"nucleus": "¹³C", "count": 3, "place_Å": "1.80 -1.80 3.55", "from_the_nearest_atom_with_the_most_spin_Å": 4.37, "neighbours": "4 C at 1.54 to 1.55 Å", "spin_on_each_atom": {"HSE06": 0.005, "DD-PBE0": 0.005, "r²SCAN": 0.005, "PBEsol": 0.005}, "spin_in_its_sphere_in_HSE06": {"s": 0.003}, "isotropic_a_MHz": {"HSE06": 26.8, "DD-PBE0": 27.3, "r²SCAN": 29.3, "PBEsol": 28.8}, "core's_part_of_a_in_HSE06_MHz": 0.78, "axial_b_MHz": {"HSE06": 0.08, "DD-PBE0": 0.07, "r²SCAN": 0.06, "PBEsol": 0.06}, "principal_values_in_HSE06_MHz": [27.0, 26.8, 26.7]}], "agreement_between_methods": {"about": "Each is against HSE06. The overlap is 1 − Σ|s − s′|/Σ(|s| + |s′|) over all atoms, and is 1 where their spins are the same. The counts and the mean are over the shells above that have a principal value of 5 MHz or more in HSE06, and the mean is of the changes' sizes, in the principal value whose axis lies nearest to that of HSE06's largest.", "DD-PBE0": {"overlap_of_the_atoms'_spins": 0.99, "shells_with_the_same_sign_of_a": "8 of 8", "same_strongest_shell": true, "mean_change_in_the_largest_principal_value_percent": 3}, "r²SCAN": {"overlap_of_the_atoms'_spins": 0.94, "shells_with_the_same_sign_of_a": "8 of 8", "same_strongest_shell": true, "mean_change_in_the_largest_principal_value_percent": 9}, "PBEsol": {"overlap_of_the_atoms'_spins": 0.96, "shells_with_the_same_sign_of_a": "8 of 8", "same_strongest_shell": true, "mean_change_in_the_largest_principal_value_percent": 9}}, "host_crystal": {"space_group": "Fd-3m", "primitive_cell_Å": ["0.0000 1.7799 -1.7799", "-1.7799 -1.7799 0.0000", "0.0000 1.7799 1.7799"], "supercell_matrix": [[-3, 0, 3], [-3, 0, -3], [-3, -6, -3]], "nearest_image_Å": 10.7}, "run_times": ["a rough start in PBEsol or PBEsol+U, an HSE06 relaxation, and the couplings in HSE06 and then in the three other methods, in VASP (216 atoms): 8,556 s on 16 vCPUs (AMD EPYC)."]}